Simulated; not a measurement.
{"formula": "Mg2VO3", "space_group": "Immm", "property": "refractive index and optical absorption", "method": {"name": "r²SCAN+U by independent particles, moved to HSE06's gap, without excitons, local fields, phonons or spin–orbit coupling", "program": "dft", "known_error": "We have no test on magnets, and in our tests on 54 other crystals with direct gaps over 1.2 eV, it missed the refractive index measured below the gap by 3% on average."}, "notes": ["In a magnet one shift for all transitions is crude, and those within an ion's own shell, which colour many such crystals, are missing.", "The onsets share the error of HSE06's gap. In our tests on seven magnetic oxides of Ti or V, HSE06's gap was 0.9 to 2.2 eV wider than the measured one.", "The remaining notes are on the crystal's structure and ground state.", "In our tests on oxides, the gap in r²SCAN with a U missed measured ones by 0.5 eV on average, and was about as often too wide as too narrow.", "r²SCAN+U can choose the wrong magnetic order, or give one to a crystal that really has none."], "caution": "Some of these results are doubtful; see the notes after them.", "structure": {"cell": {"a": 2.973, "b": 4.262, "c": 9.061}, "sites": [["Mg", "4i", 0, 0, 0.3336], ["V", "2a", 0, 0, 0], ["O", "2d", 0.5, 0, 0.5], ["O", "4j", 0.5, 0, 0.1734]], "relaxed_in": "r²SCAN+U (U = 1 eV on V)", "starting_structure": "a calculated one from the Open Quantum Materials Database"}, "values": {"refractive_index_at_long_wavelengths": 1.89, "electronic_permittivity": 3.58, "refractive_index_at_589_nm": 1.93, "refractive_index_at_589_nm_by_polarisation": {"along a": 1.97, "along b": 1.93, "along c": 1.88}, "birefringence_at_long_wavelengths": 0.073, "birefringence_at_589_nm": 0.09, "abbe_number": 35, "onset_of_direct_absorption_at_1_per_μm_eV": 4.52, "onset_above_band_gap_eV": 1.26, "onset_of_direct_absorption_at_10_per_μm_eV": 4.94, "direct_absorption_at_589_nm_per_μm": 0, "efficiency_of_an_ideal_solar_cell_0.5_μm_thick_by_direct_absorption_percent": 0.1}, "ground_state": {"method": "r²SCAN+U", "program": "dft", "energy_above_hull_meV_per_atom": 5, "magnetic_order": "antiferromagnetic"}, "notes_on_the_results": {"notes": ["Every transition is moved up by 0.73 eV, which makes the least direct gap 3.34 eV, as in HSE06. The band gap in HSE06 is 3.25 eV, and without phonons nothing is absorbed between the two.", "The transition across r²SCAN+U's least direct gap is forbidden or nearly so: its Kane energy 2|p|²/m is under 0.01 eV. No transition at that point up to 3.0 eV higher has a mean Kane energy of 1 eV.", "Direct absorption that is under 1 per μm, but can still matter in a thick piece, begins at the least direct gap of 3.34 eV.", "Some polarisation reaches 1 per μm at 4.46 eV, and at 4.62 eV all of them do, a spread of 0.17 eV. By axis, it is first reached at 4.49 eV along a, 4.62 eV along b and 4.46 eV along c.", "Up to 10 eV, the mean ε₂, smoothed, has peaks of 4.0 at 5.3 eV and 5.7 at 9.4 eV.", "The order of its spins splits polarisations that the given structure makes alike, so the spread of the onsets is unsure, and the birefringence may owe something to that order.", "The remaining notes are on the crystal's structure and ground state.", "The lowest calculated mixture of competing phases rests on the fitted energy of V, with which that metal's compounds are usually off by 0.1 eV for each of its atoms, and seldom by over 0.3. Alloys and other metal-rich compounds of V are left out in r²SCAN+U, and one of them might lower the mixture."]}, "run_times": {"this_property": ["HSE06 single point (12 atoms, 4×4×4 k-mesh, spin-polarised): 14 s on 16 vCPUs (AMD EPYC).", "r²SCAN+U single point with independent-particle optics, 2 runs (12 atoms, 7×7×7 k-mesh, spin-polarised): 14 s (1 k-point for the optics, 28 empty bands) and 3.5 min (40 empty bands) on 16 vCPUs (AMD EPYC).", "Together these used 63 vCPU-minutes."]}}